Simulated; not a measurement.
{"formula": "Ba6Zn6ZrS14", "space_group": "I4/mcm", "property": "spin–orbit splittings at the band edges", "method": {"name": "r²SCAN with spin–orbit coupling", "program": "dft", "known_error": "In our tests on 11 semiconductors with no atom heavier than tellurium, r²SCAN's split-off energies were typically 5% under the measured ones (in Carrier and Wei, arXiv:cond-mat/0403409), while its gaps are usually too narrow, and its spin splittings have had only one test against measurement (Sakano et al., arXiv:1205.3005)."}, "notes": ["The bands, and so the gap, were made self-consistent with spin–orbit coupling, with no atom moved.", "The crystal has an inversion, which with time reversal keeps every level twofold, so no band's spins are split.", "The remaining notes are on the crystal's structure and ground state.", "The gap in r²SCAN+rVV10 is typically 20 to 30% too narrow, by our tests."], "values": {"r²SCAN_gap_without_the_coupling_eV": 2.07, "r²SCAN_gap_with_the_coupling_eV": 2.02, "valence_top_at": "Γ", "conduction_bottom_at": "Γ", "valence_spin_splitting_meV": 0, "valence_spin_splitting_coefficient_α_eV_Å": 0, "conduction_spin_splitting_meV": 0, "conduction_spin_splitting_coefficient_α_eV_Å": 0}, "structure": {"cell": {"a": 16.287, "c": 9.848}, "sites": [["Ba", "8h", 0.2288, 0.7288, 0], ["Ba", "16j", 0.1983, 0, 0.25], ["Zn", "8h", 0.3825, 0.8825, 0], ["Zn", "16l", 0.0891, 0.5891, 0.15], ["Zr", "4c", 0, 0, 0], ["S", "4a", 0, 0, 0.25], ["S", "4b", 0, 0.5, 0.25], ["S", "16k", 0.0157, 0.6729, 0], ["S", "16k", 0.1122, 0.1135, 0], ["S", "16l", 0.1682, 0.6682, 0.2919]], "relaxed_in": "r²SCAN+rVV10", "starting_structure": "a calculated one from the Materials Project"}, "ground_state": {"method": "r²SCAN+rVV10", "program": "dft", "energy_above_hull_meV_per_atom": 0, "magnetic_order": "none"}, "notes_on_the_results": {"notes": ["Without the coupling, neither edge is a threefold level that lies clear of the other bands, so no split-off energy is given."]}, "run_times": {"this_property": ["r²SCAN single point, 2 runs (54 atoms): 27 s (3×3×3 k-mesh) and 60 s (45 k-points) on 16 vCPUs.", "r²SCAN single point with band energies, 2 runs (54 atoms, 3×3×3 k-mesh): 73 s (bands at 14 k-points) and 2.1 min (bands at 29 k-points) on 16 vCPUs (AMD EPYC).", "r²SCAN+SOC single point with band energies (54 atoms, 3×3×3 k-mesh, with a search for the band edges): 2.9 h on 16 vCPUs (AMD EPYC).", "Together these used 47 vCPU-hours."]}}